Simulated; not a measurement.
{"formula": "Cd5Te4S", "space_group": "R3m", "property": "Bader charges", "method": {"name": "r²SCAN+rVV10, with Bader's analysis of the density", "program": "our DFT code", "known_error": "In our tests on over 100 crystals, our DFT code's and VASP's mean charges of an element differed by 0.01 e in the median, and by about 0.3 e at most, in perchlorates, where our DFT code's match a calculation with all the electrons."}, "notes": ["Sites are numbered by element in the order of the structure's list, and are given only where an element's atoms differ by 0.05 e or more.", "A Bader charge is not an oxidation state: in a salt it's usually smaller, and in an alloy it also counts how the atoms share the space.", "Our own script averages the atoms' charges, and gives any maximum of the density on a bond between two like atoms of a non-metal or metalloid to those atoms.", "The values leave out spin–orbit coupling.", "The remaining notes are on the crystal's structure and ground state.", "Without spin–orbit coupling, a narrow gap in r²SCAN+rVV10 of a compound of Sb, Te, Hg or Tl can be too wide as well as too narrow.", "With spin–orbit coupling a gap in r²SCAN+rVV10 is usually too narrow, so it needn't be nearer the real one than the gap without."], "values": {"mean_charges_e": {"Cd": 0.67, "Te": -0.6, "S": -0.94}, "charges_of_unlike_sites_e": {"Cd1": 0.88, "Cd2": 0.6, "Cd3": 0.66, "Cd4": 0.6, "Cd5": 0.6}, "mean_basin_volumes_Å3": {"Cd": 23.8, "Te": 43.4, "S": 33.1}}, "structure": {"cell": {"a": 4.513, "c": 55.361}, "sites": [["Cd", "3a", 0, 0, 0], ["Cd", "3a", 0, 0, 0.1949], ["Cd", "3a", 0, 0, 0.3898], ["Cd", "3a", 0, 0, 0.5974], ["Cd", "3a", 0, 0, 0.7923], ["Te", "3a", 0, 0, 0.1441], ["Te", "3a", 0, 0, 0.5466], ["Te", "3a", 0, 0, 0.7416], ["Te", "3a", 0, 0, 0.949], ["S", "3a", 0, 0, 0.3441]], "relaxed_in": "r²SCAN+rVV10", "starting_structure": "a calculated one from the Materials Project"}, "ground_state": {"method": "r²SCAN+rVV10", "program": "our DFT code", "energy_above_hull_meV_per_atom": 31, "magnetic_order": "none"}, "run_times": {"this_property": ["Our DFT code, r²SCAN+rVV10 single point with Bader charges (10 atoms, 128 k-points): 38 s on 4 vCPUs (AMD EPYC)."]}}